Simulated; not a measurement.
{"formula": "Y2Pt6Ge", "space_group": "C2/m", "property": "Bader charges", "method": {"name": "r²SCAN, with Bader's analysis of the density", "program": "our DFT code", "known_error": "In our tests on over 100 crystals, our DFT code's and VASP's mean charges of an element differed by 0.01 e in the median, and by about 0.3 e at most, in perchlorates, where our DFT code's match a calculation with all the electrons."}, "notes": ["A Bader charge is not an oxidation state: in a salt it's usually smaller, and in an alloy it also counts how the atoms share the space.", "Our own script averages the atoms' charges, and gives any maximum of the density on a bond between two like atoms of a non-metal or metalloid to those atoms.", "Electrons between the atoms, as in an electride, count as an atom's unless the density has a maximum there.", "The values leave out spin–orbit coupling."], "values": {"mean_charges_e": {"Y": 1.86, "Pt": -0.73, "Ge": 0.66}, "mean_basin_volumes_Å3": {"Y": 14.0, "Pt": 20.3, "Ge": 12.1}}, "structure": {"cell": {"a": 9.634, "b": 5.596, "c": 6.191, "beta": 103.77}, "sites": [["Y", "4i", 0.3552, 0, 0.141], ["Pt", "4i", 0.1241, 0, 0.6981], ["Pt", "8j", 0.1332, 0.2567, 0.3112], ["Ge", "2a", 0, 0, 0]], "relaxed_in": "r²SCAN", "starting_structure": "a calculated one from the Alexandria database"}, "ground_state": {"method": "r²SCAN", "program": "our DFT code", "energy_above_hull_meV_per_atom": 8, "magnetic_order": "none"}, "notes_on_the_results": {"notes": ["The remaining notes are on the crystal's structure and ground state.", "The crystal lies 8 meV per atom above another structure of this formula, one built by analogy with a form of Ce₂Pt₆Ge, in space group P-3m1."]}, "run_times": {"this_property": ["Our DFT code, r²SCAN single point with Bader charges (9 atoms, 540 k-points): 15 s on 16 vCPUs (AMD EPYC)."]}}